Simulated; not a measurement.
{"series": "The ions of MCp2Cl, in the gas", "what_changes": "the central atom, M", "about": "These values are gathered from the members' own records, and the series may have further members that aren't given here. A pair of members is compared in the methods that have both. The methods disagree on it if two put it in opposite orders, each by more than any stated margin, and it's otherwise too close to tell if one is within that margin. Signs are counted likewise. A percentage is null where the mean size is within the margin. Agreement between methods doesn't show that they're right.", "quantities": [{"quantity": "the vertical ionisation energy, in eV", "methods_and_checks": ["Single points in PySCF, in a triple-zeta basis with diffuse functions (quadruple zeta for CCSD(T)), on ωB97X-D3(BJ) structures, with a shared spin–orbit shift and, unless the value is vertical, zero-point energy. A member may never have been made. The check that follows covers only the members that are marked as within it. On 24 measured vertical ionisation energies of transition metals' compounds (d⁰ and d¹⁰ halides and oxides, metallocenes and two carbonyls), ωB97M-V is off by a mean of 0.22 eV (2.3%), which passes the limit of 5% that was set beforehand, as do its trends."], "members": [{"member": "TiCp2Cl", "ωB97M-V": 6.93, "PBE0-D3(BJ)": 6.79, "r²SCAN-D4": 6.64, "B2GP-PLYP-D3(BJ)": 6.4}, {"member": "ZrCp2Cl", "ωB97M-V": 6.11, "PBE0-D3(BJ)": 6.1, "r²SCAN-D4": 6.14, "B2GP-PLYP-D3(BJ)": 6.04}, {"member": "HfCp2Cl", "ωB97M-V": 5.93, "PBE0-D3(BJ)": 5.95, "r²SCAN-D4": 6.05, "B2GP-PLYP-D3(BJ)": 5.89}, {"member": "MoCp2Cl", "note": "In ωB97M-V, MoCp2Cl⁺ at the neutral's structure is a mixture of spins (⟨S²⟩ is 0.29, against 0.00 for a pure singlet), and no energy is corrected for that.", "ωB97M-V": 6.38, "PBE0-D3(BJ)": 6.3, "r²SCAN-D4": 6.23, "B2GP-PLYP-D3(BJ)": 6.31}], "agreement": {"margin": 0.05, "all methods": {"on_each_member's_sign": {"agree": 4, "disagree": 0}, "on_each_pair's_order": {"agree": 6, "disagree": 0}}, "PBE0-D3(BJ) against ωB97M-V": {"on_each_member's_sign": {"agree": 4, "disagree": 0}, "on_each_pair's_order": {"agree": 6, "disagree": 0}, "mean_difference": -0.0525, "mean_absolute_difference_as_percent_of_the_mean_size": 1.0, "mean_absolute_difference_in_changes_between_members_as_percent_of_their_mean_size": 16.8}, "r²SCAN-D4 against ωB97M-V": {"on_each_member's_sign": {"agree": 4, "disagree": 0}, "on_each_pair's_order": {"agree": 6, "disagree": 0}, "mean_difference": -0.0725, "mean_absolute_difference_as_percent_of_the_mean_size": 2.3, "mean_absolute_difference_in_changes_between_members_as_percent_of_their_mean_size": 43.1}, "B2GP-PLYP-D3(BJ) against ωB97M-V": {"on_each_member's_sign": {"agree": 4, "disagree": 0}, "on_each_pair's_order": {"agree": 6, "disagree": 0}, "mean_difference": -0.177, "mean_absolute_difference_as_percent_of_the_mean_size": 2.8, "mean_absolute_difference_in_changes_between_members_as_percent_of_their_mean_size": 45.0}}}, {"quantity": "the adiabatic ionisation energy, in eV", "methods_and_checks": ["Single points in PySCF, in a triple-zeta basis with diffuse functions (quadruple zeta for CCSD(T)), on ωB97X-D3(BJ) structures, with a shared spin–orbit shift and, unless the value is vertical, zero-point energy. A member may never have been made. Each ion has the lowest form that any start reached. Other isomers weren't searched for, and may lie lower. The check that follows covers only the members that are marked as within it. On 23 measured adiabatic ionisation energies of transition metals' compounds (small oxides, carbonyls, Cp compounds and three monofluorides), ωB97M-V is off by a mean of 0.22 eV (2.9%), which passes the limit of 5% that was set beforehand, as do its trends."], "members": [{"member": "TiCp2Cl", "ωB97M-V": 6.9, "PBE0-D3(BJ)": 6.76, "r²SCAN-D4": 6.65, "B2GP-PLYP-D3(BJ)": 6.41}, {"member": "ZrCp2Cl", "ωB97M-V": 6.11, "PBE0-D3(BJ)": 6.09, "r²SCAN-D4": 6.14, "B2GP-PLYP-D3(BJ)": 6.04}, {"member": "HfCp2Cl", "ωB97M-V": 5.88, "PBE0-D3(BJ)": 5.9, "r²SCAN-D4": 6.0, "B2GP-PLYP-D3(BJ)": 5.86}, {"member": "MoCp2Cl", "note": "The methods disagree on the spin of MoCp2Cl⁺: the triplet is lower in PBE0-D3(BJ) and r²SCAN-D4, by up to 0.03 eV. The relaxed MoCp2Cl⁺ is taken as the singlet in every method.", "ωB97M-V": 6.29, "PBE0-D3(BJ)": 6.24, "r²SCAN-D4": 6.22, "B2GP-PLYP-D3(BJ)": 6.07}], "agreement": {"margin": 0.05, "all methods": {"on_each_member's_sign": {"agree": 4, "disagree": 0}, "on_each_pair's_order": {"agree": 5, "disagree": 0, "too_close_to_tell": 1}}, "PBE0-D3(BJ) against ωB97M-V": {"on_each_member's_sign": {"agree": 4, "disagree": 0}, "on_each_pair's_order": {"agree": 6, "disagree": 0}, "mean_difference": -0.0475, "mean_absolute_difference_as_percent_of_the_mean_size": 0.9, "mean_absolute_difference_in_changes_between_members_as_percent_of_their_mean_size": 15.7}, "r²SCAN-D4 against ωB97M-V": {"on_each_member's_sign": {"agree": 4, "disagree": 0}, "on_each_pair's_order": {"agree": 6, "disagree": 0}, "mean_difference": -0.0425, "mean_absolute_difference_as_percent_of_the_mean_size": 1.9, "mean_absolute_difference_in_changes_between_members_as_percent_of_their_mean_size": 37.3}, "B2GP-PLYP-D3(BJ) against ωB97M-V": {"on_each_member's_sign": {"agree": 4, "disagree": 0}, "on_each_pair's_order": {"agree": 5, "disagree": 0, "too_close_to_tell": 1}, "mean_difference": -0.2, "mean_absolute_difference_as_percent_of_the_mean_size": 3.2, "mean_absolute_difference_in_changes_between_members_as_percent_of_their_mean_size": 48.1}}}, {"quantity": "the adiabatic electron affinity, in eV", "methods_and_checks": ["Single points in PySCF, in a triple-zeta basis with diffuse functions (quadruple zeta for CCSD(T)), on ωB97X-D3(BJ) structures, with a shared spin–orbit shift and, unless the value is vertical, zero-point energy. A member may never have been made. Each ion has the lowest form that any start reached. Other isomers weren't searched for, and may lie lower. The check that follows covers only the members that are marked as within it. On 36 measured adiabatic electron affinities of transition metals' compounds (mostly oxides and carbonyls, with only two halides), ωB97M-V is off by a mean of 0.20 eV (9.8%), which passes the limit of 12% that was set beforehand, as do its trends."], "members": [{"member": "TiCp2Cl", "ωB97M-V": 0.85, "PBE0-D3(BJ)": 0.77, "r²SCAN-D4": 0.76, "B2GP-PLYP-D3(BJ)": 0.6}, {"member": "ZrCp2Cl", "note": "The methods disagree on the spin of ZrCp2Cl⁻: the triplet is lower in PBE0-D3(BJ) and r²SCAN-D4, by up to 0.03 eV. The relaxed ZrCp2Cl⁻ is taken as the singlet in every method.", "ωB97M-V": 0.48, "PBE0-D3(BJ)": 0.45, "r²SCAN-D4": 0.48, "B2GP-PLYP-D3(BJ)": 0.55}, {"member": "HfCp2Cl", "ωB97M-V": 0.38, "PBE0-D3(BJ)": 0.39, "r²SCAN-D4": 0.44, "B2GP-PLYP-D3(BJ)": 0.48}, {"member": "MoCp2Cl", "ωB97M-V": 1.04, "PBE0-D3(BJ)": 1.03, "r²SCAN-D4": 1.04, "B2GP-PLYP-D3(BJ)": 1.2}], "agreement": {"margin": 0.05, "all methods": {"on_each_member's_sign": {"agree": 4, "disagree": 0}, "on_each_pair's_order": {"agree": 4, "disagree": 0, "too_close_to_tell": 2}}, "PBE0-D3(BJ) against ωB97M-V": {"on_each_member's_sign": {"agree": 4, "disagree": 0}, "on_each_pair's_order": {"agree": 6, "disagree": 0}, "mean_difference": -0.0275, "mean_absolute_difference_as_percent_of_the_mean_size": 4.7, "mean_absolute_difference_in_changes_between_members_as_percent_of_their_mean_size": 12.3}, "r²SCAN-D4 against ωB97M-V": {"on_each_member's_sign": {"agree": 4, "disagree": 0}, "on_each_pair's_order": {"agree": 5, "disagree": 0, "too_close_to_tell": 1}, "mean_difference": -0.0075, "mean_absolute_difference_as_percent_of_the_mean_size": 5.5, "mean_absolute_difference_in_changes_between_members_as_percent_of_their_mean_size": 19.1}, "B2GP-PLYP-D3(BJ) against ωB97M-V": {"on_each_member's_sign": {"agree": 4, "disagree": 0}, "on_each_pair's_order": {"agree": 5, "disagree": 0, "too_close_to_tell": 1}, "mean_difference": 0.02, "mean_absolute_difference_as_percent_of_the_mean_size": 21.1, "mean_absolute_difference_in_changes_between_members_as_percent_of_their_mean_size": 53.6}}}, {"quantity": "the peak of the total cross section for ionisation by electrons, in Å²", "methods_and_checks": ["The binary-encounter-Bethe (BEB) model, on PySCF's Hartree–Fock orbitals with its threshold moved to DFT's ionisation energy, or on G₀W₀'s levels from ωB97X-D3(BJ). Both have core potentials beyond Ne. On 1 measured peak cross section of a transition metal's compound, BEB on Hartree–Fock's levels is off by 0.30 Å² (2.0%), but that is too few to judge."], "members": [{"member": "TiCp2Cl", "BEB on Hartree–Fock's levels": 27.8, "BEB on G₀W₀'s levels": 31.7}, {"member": "ZrCp2Cl", "BEB on Hartree–Fock's levels": 29.1, "BEB on G₀W₀'s levels": 33.1}, {"member": "HfCp2Cl", "BEB on Hartree–Fock's levels": 29.0, "BEB on G₀W₀'s levels": 33.1}, {"member": "MoCp2Cl", "BEB on Hartree–Fock's levels": 29.8, "BEB on G₀W₀'s levels": 35.0}], "agreement": {"BEB on G₀W₀'s levels against BEB on Hartree–Fock's levels": {"on_each_member's_sign": {"agree": 4, "disagree": 0}, "on_each_pair's_order": {"agree": 5, "disagree": 0, "too_close_to_tell": 1}, "mean_difference": 4.3, "mean_absolute_difference_as_percent_of_the_mean_size": 14.9, "mean_absolute_difference_in_changes_between_members_as_percent_of_their_mean_size": 65.6}}}, {"quantity": "the mean static electronic polarisability, in Å³", "methods_and_checks": ["ωB97M-V without its VV10 term, in PySCF, with all electrons in x2c-TZVPPall and diffuse functions. The polarisability is the electronic part alone, from the dipole in small static fields. The check that follows covers only the members that are marked as within it. On 16 measured polarisabilities (of hydrides, halides, three metallocenes and OsO4), ωB97M-V is off by a mean of 0.31 Å³ (3.6%), which passes the limit of 6% that was set beforehand, as do its trends."], "members": [{"member": "TiCp2Cl", "ωB97M-V": 21.8}, {"member": "ZrCp2Cl", "ωB97M-V": 22.9}, {"member": "HfCp2Cl", "ωB97M-V": 22.7}, {"member": "MoCp2Cl", "ωB97M-V": 22.4}]}]}